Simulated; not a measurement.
{"formula": "Tl3TmBi2Se6", "space_group": "C2/m", "property": "Bader charges", "method": {"name": "r²SCAN+rVV10, with Bader's analysis of the density", "program": "our DFT code", "known_error": "In our tests on ten compounds of lanthanides with 4f in the core, our DFT code's charge on the lanthanide was 0.03 to 0.08 e higher than VASP's, and no other element's differed by more."}, "notes": ["A Bader charge is not an oxidation state: in a salt it's usually smaller, and in an alloy it also counts how the atoms share the space.", "Our own script averages the atoms' charges, and gives any maximum of the density on a bond between two like atoms of a non-metal or metalloid to those atoms.", "The values leave out spin–orbit coupling.", "The remaining notes are on the crystal's structure and ground state.", "Tm is calculated as trivalent, with its 4f electrons held in the core, so their moment and levels are left out. Its PAW file is pslibrary's, regenerated with an added f projector that was set by agreement with VASP.", "Tm's empty 4f level may really lie below the conduction band, and narrow the gap.", "Without spin–orbit coupling, the gap in r²SCAN+rVV10 of a compound of Pb, Bi or Po can be far wider than the real one, as it is in PbTe and Bi₂Te₃.", "With spin–orbit coupling a gap in r²SCAN+rVV10 is usually too narrow, so it needn't be nearer the real one than the gap without.", "The ground state's values with spin–orbit coupling are our DFT code's without it, plus the changes that VASP finds in r²SCAN, since our DFT code can't add it with our PAW files that hold 4f electrons in the core."], "caution": "The crystal's structure or ground state is in some doubt; see the notes after the results.", "values": {"mean_charges_e": {"Tl": 0.56, "Tm": 1.89, "Bi": 1.16, "Se": -0.98}, "mean_basin_volumes_Å3": {"Tl": 30.4, "Tm": 15.6, "Bi": 23.7, "Se": 32.2}}, "structure": {"cell": {"a": 7.268, "b": 12.589, "c": 7.971, "beta": 107.68}, "sites": [["Tl", "2a", 0, 0, 0], ["Tl", "4g", 0, 0.3315, 0], ["Tm", "2d", 0, 0.5, 0.5], ["Bi", "4h", 0, 0.1664, 0.5], ["Se", "4i", 0.2487, 0, 0.7125], ["Se", "8j", 0.2315, 0.3388, 0.7115]], "relaxed_in": "r²SCAN+rVV10", "starting_structure": "a calculated one from the Alexandria database"}, "ground_state": {"method": "r²SCAN+rVV10", "program": "our DFT code", "energy_above_hull_meV_per_atom": 2, "magnetic_order_without_4f_moments": "none"}, "notes_on_the_results": {"notes": ["The remaining notes are on the crystal's structure and ground state.", "The ground state's band edges weren't searched for again with spin–orbit coupling, so its gap with that may be too wide."]}, "run_times": {"this_property": ["Our DFT code, r²SCAN+rVV10 single point with Bader charges (12 atoms, 5×5×5 k-mesh): 29 s on 16 vCPUs (Intel Xeon)."]}}